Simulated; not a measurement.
{"formula": "Sc4AsS3", "space_group": "I4/mmm", "property": "relaxed structure and formation energy", "method": {"name": "r²SCAN", "program": "dft", "known_error": "On compounds other than oxides and halides in our tests, it missed measured formation enthalpies by 0.06 eV per atom and volumes by 1.6% on average. Its competing phases and elements may have used any of our builds. Put on one zero, their energies agreed within 0.13 meV per atom in nine of ten, but about one magnetic run in fifty ended in another state."}, "notes": ["A learned potential took the relaxation's first steps, and DFT finished it. No distortion of lower symmetry was looked for, except any that an order of spins or orbitals brings, so the crystal may be unstable against one.", "The hull is built from a list of measured and predicted phases of these elements, in the same method. Most of those were relaxed by a learned potential and then loosely by DFT, which in a few left the potential's cell as it was.", "In our tests the cohesive energies of 22 transition metals missed by 0.4 eV per atom on average, and a compound carries its elements' errors in proportion.", "The states at the Fermi level are averaged over about 0.1 eV.", "A label such as Sc1 counts that element's sites, in the structure's order.", "The formation energy is relative to hcp Sc (ferromagnetic in r²SCAN, unlike the real metal; the moments lower that metal by about 40 meV per Sc atom), black As (not its usual form) and orthorhombic S₈.", "Our list of phases has no other structure of this formula, so none was compared."], "values": {"formation_energy_eV_per_atom": -1.991, "energy_above_hull_meV_per_atom": 9, "cohesive_energy_eV_per_atom": 5.47, "band_gap_eV": 0.0, "states_at_fermi_level_per_eV_per_atom": 0.45, "unenhanced_sommerfeld_coefficient_mJ_per_K2_per_mol_of_atoms": 1.07, "density_g_per_cm3": 3.95, "volume_Å3_per_atom": 18.42, "magnetic_order": "none", "dimensions_of_bonding": 3, "is_polar": false, "nearest_neighbours_Å": {"Sc–S": 2.63, "Sc–As": 2.64}, "neighbours": {"Sc1": "4 S at 2.64 Å and 2 As at 2.64 Å [ScS₄As₂ octahedron]", "Sc2": "5 S (1 at 2.63 and 4 at 2.64 Å) and 1 As at 2.65 Å [ScS₅As octahedron]", "As": "6 Sc (4 at 2.64 and 2 at 2.65 Å)", "S1": "6 Sc (2 at 2.63 and 4 at 2.64 Å)", "S2": "6 Sc at 2.64 Å"}, "shortest_distances_of_other_pairs_Å": {"Sc–Sc": 3.73}, "lowest_mixture_of_other_formulas": [{"formula": "ScS", "space_group": "P6_3/mmc", "share_of_atoms": 0.625, "formation_energy_eV_per_atom": -2.123, "structure_is_by_analogy": true}, {"formula": "Sc3As2S", "space_group": "Immm", "share_of_atoms": 0.375, "formation_energy_eV_per_atom": -1.797, "structure_is_from": "OQMD"}], "energy_above_that_mixture_meV_per_atom": 9}, "structure": {"cell": {"a": 5.285, "c": 10.554}, "sites": [["Sc", "4c", 0, 0.5, 0], ["Sc", "4e", 0, 0, 0.2508], ["As", "2a", 0, 0, 0], ["S", "2b", 0, 0, 0.5], ["S", "4d", 0, 0.5, 0.25]], "relaxed_in": "r²SCAN", "before_relaxation": {"source": "a calculated one from the Alexandria database", "space_group": "I4/mmm", "cell": {"a": 5.289, "c": 10.587}, "sites": [["Sc", "4c", 0, 0.5, 0], ["Sc", "4e", 0, 0, 0.252], ["As", "2a", 0, 0, 0], ["S", "2b", 0, 0, 0.5], ["S", "4d", 0, 0.5, 0.25]]}}, "notes_on_the_results": {"notes": ["Through its 2 As and 4 S, Sc1 shares edges with 12 Sc, and corners with 6 Sc (Sc–S/As–Sc 180°). Through its 1 As and 5 S, Sc2 shares edges with 12 Sc, and corners with 6 Sc (Sc–S/As–Sc 180°).", "The relaxed crystal is itself among the listed phases, one from Alexandria.", "No lower state came from starting with parallel spins."]}, "run_times": {"relaxation_and_ground_state": ["The learned potential PET-MAD, first guess at the structure, which DFT may not use (8 atoms): 9 s on 4 vCPUs (AMD EPYC).", "r²SCAN single point, 5 runs (8 atoms): from 7 s (245 k-points, light settings) to 13 s (600 k-points) on 4 vCPUs (AMD EPYC), summing to 48 s.", "r²SCAN relaxation (8 atoms, 245 k-points, 4 steps): 11 s on 4 vCPUs (AMD EPYC).", "r²SCAN single point with band energies (8 atoms, 288 k-points, bands at 153 k-points): 16 s on 4 vCPUs (AMD EPYC).", "Together these used 5.6 vCPU-minutes."]}}